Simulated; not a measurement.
{"material": "amorphous SiO₂/largely crystalline HfO₂ with an oxide layer of 75% In and 25% Ca", "family": "dipole layers between amorphous silica and largely crystalline hafnia", "design": {"dopant": "Ca", "codopant": "In", "share": 75}, "added_cations_1e14_per_cm2": {"Ca": 1.81, "In": 5.44}, "method": "Learned potentials made this structure. NEP89 quenched the two films, and PET-MAD relaxed them, and then, with every mass set to 25 u, melted the middle of the stack at 5000 K, held it at 3200 K for 4.5 ps, cooled it to 1400 K in 9 ps and then to 100 K, and relaxed it. r²SCAN at 500 eV (PAW, Γ point, dipole correction) then relaxed it for up to 12 steps, towards 0.12 eV/Å. Atoms tagged 0 stayed where the potentials put them, and those tagged 2 moved as one body. The undoped stacks' and crystalline oxides' values were calculated beforehand in the DFT code, with the same PAW files. A threshold shift is the vacuum step of a blank, which is the same stack with a layer of HfO₂, less this stack's.", "check_against_measurements": "This method missed its check: for six elements, differences between mean shifts were 0.32 V off, where 0.25 was allowed and predicting no change gives 0.44. That supports a large change's direction, and not its size. The other quantities are unchecked. No measured shift was compared for Ca. No measured shift was compared for In.", "limits": "There is no silicon channel, gate metal or fixed charge, and the layer was put at the interface by hand. The potentials have no explicit long-range electrostatics. PET-MAD's energies favour large dipoles more than r²SCAN's do, so it probably exaggerates differences between layers. The slab's free faces can set its gap. The melt's height is fixed by an assumed volume for each oxide, which the added thickness mostly repeats.", "note": "This is one small glass. Its step scatters from glass to glass by 0.6 to 1.2 V, depending on the layer, so only the mean of many is a prediction. A state's shares are as the DFT code divides it among the atoms, and another division would give other shares.", "zero_of_the_shifts": "The blank only adds HfO₂ to HfO₂, which should shift nothing, yet its vacuum step lies 0.26 ± 0.05 V from that of the stack with no layer, for an unknown cause. So the zero of these shifts is unsure by about that much, and those from the blank were mostly more negative than the measured ones.", "threshold_shift_of_all_cells_V": {"mean": -0.485, "standard_error": 0.079, "cells": 127, "mean_from_the_stack_with_no_layer": -0.219}, "r2SCAN": {"vacuum_step_hafnia_less_silica_eV": -0.733, "slab_gap_eV": 3.129, "highest_filled_state_shares": {"Si": 0.0, "O": 0.95, "Hf": 0.05, "Ca": 0.0, "In": 0.0}, "lowest_empty_state_shares": {"Si": 0.05, "O": 0.56, "Hf": 0.05, "Ca": 0.01, "In": 0.34}, "threshold_shift_V": -1.12, "largest_force_left_eV_per_angstrom": 0.317, "dopants": {"Ca": {"effective_coordination_number": 5.86, "oxygen_bond_angstrom": 2.447, "share_of_its_oxygens_on_Si": 0.58, "share_of_its_oxygens_on_Hf": 0.5}, "In": {"effective_coordination_number": 5.0, "oxygen_bond_angstrom": 2.138, "share_of_its_oxygens_on_Si": 0.64, "share_of_its_oxygens_on_Hf": 0.6}}, "Si_O_Si_bridges": 39, "oxygens_on_one_Si": 18, "O_O_bonds": 0}, "structure_from_the_learned_potentials": {"cell_angstrom": [10.5, 10.5, 29.0], "elements": "Si Si Si O O O O O Si O O O O O O O O O Si O Si O O O Si O O O O O Si O Si O O Si Si O Si Si Si O O O Si O O O Si O O Si O Si Si O O O O O O O O Si O O O Si Si O Si Si Hf O O Hf Hf O Hf O O O O O O Hf O Hf O Hf Hf O O Hf Hf O O O O Hf O O Hf O O O O Hf Hf Hf O Hf O O O O O Hf O O O O O Hf O Hf Hf O Hf O O O Hf O Hf O O O O O Hf O O O Ca In O O In O O O In O Ca O O In O O O In In", "tags": "1010001100100101101101001010101101011000111101100110110100011001010110001221222122211212222212121222111211211122111121211121212211112222212111211111111111111111111", "positions_angstrom": [[6.938, 5.853, 14.063], [5.356, 6.507, 5.928], [5.511, 1.567, 9.272], [4.18, 5.397, 5.767], [1.628, 4.806, 5.695], [1.114, 8.47, 7.862], [4.746, 2.338, 10.47], [7.121, 3.986, 10.942], [8.049, 5.33, 6.14], [6.78, 2.412, 8.593], [2.145, 1.212, 15.59], [6.089, 2.103, 6.076], [2.906, 4.525, 7.991], [2.98, 2.421, 12.599], [0.042, 10.028, 6.063], [1.417, 3.47, 16.672], [6.403, 6.014, 12.488], [6.75, 5.894, 5.334], [3.316, 5.497, 9.29], [6.675, 9.165, 11.996], [1.043, 8.726, 6.27], [5.448, 8.124, 9.86], [2.514, 9.02, 5.71], [9.442, 9.755, 8.396], [0.377, 10.166, 11.591], [4.476, 9.098, 7.614], [7.328, 7.302, 14.815], [7.927, 3.803, 6.648], [3.444, 9.785, 14.388], [8.487, 1.21, 6.845], [0.162, 2.016, 9.498], [1.734, 10.379, 12.428], [0.017, 8.71, 9.02], [9.04, 5.219, 9.86], [3.513, 2.834, 6.054], [0.979, 2.355, 15.531], [8.68, 3.812, 10.535], [0.571, 7.324, 5.609], [4.574, 1.642, 6.427], [4.758, 7.742, 8.448], [4.506, 2.446, 12.082], [9.154, 2.691, 9.476], [5.902, 0.161, 9.979], [5.264, 1.391, 13.054], [0.358, 5.767, 6.048], [10.441, 0.902, 10.683], [0.758, 9.011, 10.433], [5.62, 6.753, 7.51], [9.351, 6.058, 8.574], [2.201, 5.432, 10.439], [1.354, 2.938, 9.946], [4.083, 9.208, 6.033], [4.833, 5.303, 10.099], [1.539, 6.755, 13.922], [9.804, 0.37, 7.267], [9.713, 7.394, 9.413], [4.896, 7.964, 5.309], [0.142, 5.61, 7.669], [4.504, 1.344, 8.032], [9.679, 9.634, 12.496], [9.737, 3.745, 11.764], [0.369, 1.413, 7.972], [4.37, 0.25, 5.609], [5.812, 4.907, 11.395], [9.456, 5.36, 5.313], [2.225, 7.887, 12.894], [3.315, 7.041, 8.614], [2.945, 9.387, 12.885], [5.513, 9.372, 10.918], [8.207, 6.273, 7.46], [3.06, 4.377, 6.368], [7.349, 2.369, 7.056], [9.266, 8.181, 15.415], [9.9, 5.164, 23.635], [6.404, 7.971, 23.69], [8.13, 10.232, 19.572], [1.154, 9.122, 23.259], [9.902, 10.414, 23.636], [8.151, 3.871, 23.264], [7.229, 8.526, 19.049], [1.152, 7.652, 21.869], [1.15, 5.127, 21.677], [2.901, 5.164, 23.631], [4.459, 5.65, 17.555], [2.914, 6.276, 20.089], [2.902, 1.288, 22.161], [5.177, 3.341, 18.644], [8.154, 9.121, 23.264], [6.399, 2.721, 23.691], [6.401, 1.285, 22.166], [1.151, 3.872, 23.259], [8.15, 2.4, 21.877], [6.245, 6.168, 20.02], [2.903, 6.538, 22.161], [7.934, 6.682, 19.016], [4.66, 10.377, 21.678], [10.102, 9.216, 19.412], [2.903, 7.974, 23.686], [4.657, 5.128, 21.679], [4.652, 3.872, 23.261], [2.689, 3.895, 19.159], [7.058, 5.705, 17.516], [1.139, 0.094, 19.604], [8.153, 7.651, 21.875], [0.657, 8.854, 16.3], [2.101, 9.186, 18.456], [8.151, 5.124, 21.681], [2.987, 2.285, 17.949], [2.827, 9.577, 16.43], [7.905, 1.286, 15.927], [4.654, 7.652, 21.873], [9.9, 1.286, 22.164], [2.507, 6.626, 15.179], [9.938, 6.545, 19.807], [1.341, 6.15, 17.852], [8.225, 9.873, 15.116], [8.151, 10.375, 21.681], [4.504, 5.092, 19.549], [6.401, 5.162, 23.638], [8.265, 4.989, 14.188], [6.031, 1.918, 15.874], [7.946, 3.052, 17.14], [1.15, 10.377, 21.677], [6.012, 3.834, 16.901], [9.905, 7.973, 23.687], [1.101, 5.127, 19.587], [4.656, 9.122, 23.262], [1.15, 2.401, 21.87], [9.683, 2.318, 18.168], [10.134, 3.906, 19.142], [6.516, 0.78, 19.999], [4.392, 8.474, 16.769], [6.403, 6.535, 22.165], [4.652, 2.402, 21.872], [9.901, 6.536, 22.163], [6.402, 10.412, 23.64], [2.903, 10.414, 23.63], [3.95, 3.294, 16.285], [2.9, 2.724, 23.685], [4.073, 9.44, 11.713], [0.432, 7.919, 18.112], [2.932, 1.082, 19.929], [9.902, 2.723, 23.688], [9.982, 1.904, 16.034], [0.673, 6.787, 11.25], [5.714, 7.005, 16.418], [8.134, 1.722, 13.9], [4.96, 3.981, 12.395], [1.611, 3.738, 11.823], [0.749, 2.988, 14.064], [5.8, 5.262, 15.12], [3.866, 0.539, 17.361], [9.285, 3.387, 13.709], [8.457, 0.562, 17.767], [4.715, 10.098, 19.379], [9.105, 7.478, 17.268], [0.004, 7.261, 14.188], [2.704, 5.143, 16.522], [1.302, 5.469, 12.982], [9.8, 1.197, 19.983], [1.084, 1.449, 18.126], [7.832, 10.386, 13.025], [4.16, 1.612, 14.822]]}, "structure_after_r2SCAN": {"cell_angstrom": [10.5, 10.5, 29.0], "elements": "Si Si Si O O O O O Si O O O O O O O O O Si O Si O O O Si O O O O O Si O Si O O Si Si O Si Si Si O O O Si O O O Si O O Si O Si Si O O O O O O O O Si O O O Si Si O Si Si Hf O O Hf Hf O Hf O O O O O O Hf O Hf O Hf Hf O O Hf Hf O O O O Hf O O Hf O O O O Hf Hf Hf O Hf O O O O O Hf O O O O O Hf O Hf Hf O Hf O O O Hf O Hf O O O O O Hf O O O Ca In O O In O O O In O Ca O O In O O O In In", "tags": "1010001100100101101101001010101101011000111101100110110100011001010110001221222122211212222212121222111211211122111121211121212211112222212111211111111111111111111", "positions_angstrom": [[6.987, 6.018, 13.721], [5.356, 6.507, 5.928], [5.549, 1.538, 9.226], [4.18, 5.397, 5.767], [1.628, 4.806, 5.695], [1.114, 8.47, 7.862], [4.773, 2.283, 10.415], [7.148, 3.908, 10.866], [8.049, 5.33, 6.14], [6.78, 2.412, 8.593], [2.078, 1.183, 15.292], [6.089, 2.103, 6.076], [2.906, 4.525, 7.991], [3.263, 2.278, 12.677], [0.042, 10.028, 6.063], [1.406, 3.554, 16.197], [6.404, 6.095, 12.167], [6.75, 5.894, 5.334], [3.253, 5.499, 9.292], [6.745, 9.136, 11.847], [1.043, 8.726, 6.27], [5.513, 8.074, 9.813], [2.514, 9.02, 5.71], [9.442, 9.755, 8.396], [0.305, 10.093, 11.62], [4.476, 9.098, 7.614], [7.289, 7.488, 14.404], [7.927, 3.803, 6.648], [3.606, 9.856, 14.08], [8.487, 1.21, 6.845], [0.2, 1.928, 9.55], [1.721, 10.36, 12.338], [0.017, 8.71, 9.02], [8.959, 5.263, 9.849], [3.513, 2.834, 6.054], [0.989, 2.354, 15.156], [8.727, 3.834, 10.53], [0.571, 7.324, 5.609], [4.574, 1.642, 6.427], [4.758, 7.742, 8.448], [4.749, 2.36, 12.026], [9.251, 2.721, 9.501], [6.066, 0.136, 9.829], [5.592, 1.254, 12.829], [0.358, 5.767, 6.048], [10.295, 0.796, 10.679], [0.648, 8.917, 10.497], [5.62, 6.753, 7.51], [9.351, 6.058, 8.574], [2.101, 5.388, 10.419], [1.467, 2.694, 10.087], [4.083, 9.208, 6.033], [4.776, 5.227, 10.029], [1.787, 6.922, 13.663], [9.804, 0.37, 7.267], [9.686, 7.398, 9.379], [4.896, 7.964, 5.309], [0.142, 5.61, 7.669], [4.504, 1.344, 8.032], [9.644, 9.665, 12.658], [9.848, 4.001, 11.694], [0.369, 1.413, 7.972], [4.37, 0.25, 5.609], [5.83, 4.867, 11.252], [9.456, 5.36, 5.313], [2.556, 7.898, 12.588], [3.315, 7.041, 8.614], [3.05, 9.454, 12.596], [5.602, 9.378, 10.772], [8.207, 6.273, 7.46], [3.06, 4.377, 6.368], [7.349, 2.369, 7.056], [9.351, 8.405, 14.779], [9.835, 5.173, 23.13], [6.338, 7.98, 23.186], [8.064, 10.276, 19.083], [1.089, 9.131, 22.755], [9.837, 10.423, 23.132], [8.086, 3.881, 22.759], [7.175, 8.583, 18.5], [1.087, 7.661, 21.364], [1.085, 5.137, 21.172], [2.836, 5.174, 23.126], [4.491, 5.716, 17.072], [2.851, 6.335, 19.586], [2.837, 1.298, 21.656], [5.271, 3.479, 18.272], [8.089, 9.13, 22.759], [6.334, 2.731, 23.187], [6.336, 1.294, 21.661], [1.086, 3.881, 22.754], [8.084, 2.41, 21.373], [6.202, 6.26, 19.537], [2.838, 6.547, 21.656], [7.904, 6.751, 18.569], [4.595, 10.387, 21.174], [10.022, 9.247, 18.863], [2.838, 7.984, 23.182], [4.592, 5.138, 21.174], [4.587, 3.881, 22.756], [2.68, 3.951, 18.653], [7.108, 5.763, 17.085], [1.05, 0.11, 19.107], [8.088, 7.66, 21.37], [0.605, 8.964, 15.749], [2.017, 9.202, 17.947], [8.086, 5.134, 21.176], [2.887, 2.283, 17.511], [2.866, 9.465, 16.037], [7.847, 1.393, 15.538], [4.589, 7.662, 21.368], [9.835, 1.295, 21.659], [2.564, 7.106, 15.075], [9.907, 6.606, 19.275], [1.27, 6.183, 17.328], [8.092, 10.005, 14.811], [8.086, 10.385, 21.176], [4.482, 5.162, 19.07], [6.336, 5.171, 23.133], [8.427, 5.313, 13.754], [5.99, 2.024, 15.515], [7.943, 3.193, 16.684], [1.085, 10.386, 21.172], [5.975, 3.942, 16.491], [9.84, 7.983, 23.182], [1.084, 5.182, 19.08], [4.59, 9.131, 22.757], [1.085, 2.41, 21.365], [9.606, 2.416, 17.76], [10.099, 3.942, 18.786], [6.44, 0.789, 19.495], [4.521, 8.586, 16.591], [6.338, 6.545, 21.66], [4.587, 2.412, 21.367], [9.836, 6.546, 21.658], [6.337, 10.421, 23.135], [2.838, 10.424, 23.125], [3.914, 3.368, 15.918], [2.835, 2.733, 23.18], [4.117, 9.657, 11.4], [0.314, 7.95, 17.551], [2.862, 1.088, 19.398], [9.837, 2.733, 23.184], [9.934, 2.068, 15.601], [0.197, 6.388, 11.375], [5.819, 7.146, 16.07], [8.159, 1.934, 13.548], [5.089, 3.924, 12.33], [1.847, 3.66, 11.865], [0.792, 2.88, 13.637], [5.884, 5.354, 14.743], [3.87, 0.58, 16.863], [9.341, 3.569, 13.653], [8.412, 0.69, 17.35], [4.694, 10.03, 18.852], [9.077, 7.591, 16.622], [0.177, 7.324, 13.576], [2.715, 5.23, 16.037], [1.787, 5.39, 13.145], [9.739, 1.213, 19.521], [0.981, 1.519, 17.674], [7.664, 10.613, 12.76], [4.152, 1.517, 14.627]]}, "run_times": ["melt and quench of 2 cells with the learned potential PET-MAD, 64 runs (163 atoms): 2,152 to 5,158 s each on 4 vCPUs (AMD EPYC, Intel Xeon).", "r²SCAN relaxation, 127 runs (163 atoms): 127 to 1,056 s each on 16 vCPUs (AMD EPYC, Intel Xeon).", "HSE06 single point, 4 runs (163 atoms): 449 to 488 s each on 16 vCPUs (AMD EPYC)."]}